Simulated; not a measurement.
{"formula": "SnP2", "space_group": "Pa-3", "property": "Mössbauer parameters", "of": {"nucleus": "119Sn"}, "method": {"name": "r²SCAN", "program": "dft", "known_error": "In our tests its isomer shifts missed 27 measured ones by 0.12 mm/s on average, and its splittings were typically a quarter off, and too large for tin(II)."}, "notes": ["The parameters are for atoms at rest. Velocities are for the γ ray of 23.87 keV.", "The isomer shift is against CaSnO₃ or SnO₂, from the density at the nucleus by a straight line that is fitted to the measured shifts of 27 sites. How well it ranks similar crystals hasn't been tested.", "The values leave out spin–orbit coupling."], "values": {"sites": {"Sn": {"isomer_shift_mm_per_s": 1.67, "quadrupole_splitting_mm_per_s": 0}}}, "structure": {"cell": {"a": 6.322}, "sites": [["Sn", "4a", 0, 0, 0], ["P", "8c", 0.4023, 0.4023, 0.4023]], "relaxed_in": "r²SCAN", "starting_structure": "a guess, made by putting other elements into another crystal's structure, and relaxing or resizing it with learned potentials"}, "ground_state": {"method": "r²SCAN", "program": "dft", "energy_above_hull_meV_per_atom": 0, "magnetic_order": "none"}, "notes_on_the_results": {"notes": ["By Löwdin's projections, Sn's valence shell holds 1.32 s and 2.22 p electrons. These counts move charge from anions to cations, so they compare only between sites with like neighbours, and to about 0.03 electron. In a few test crystals an s electron was worth about +3.6 mm/s of shift, and a p electron −0.4."]}, "run_times": {"this_property": ["r²SCAN single point with electric field gradients, 2 runs (12 atoms): 10 s (432 k-points) and 14 s (686 k-points) on 4 vCPUs (AMD EPYC).", "r²SCAN single point (12 atoms, 432 k-points): 16 s on 4 vCPUs (AMD EPYC).", "Together these used 2.7 vCPU-minutes."]}}